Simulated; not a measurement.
{"formula": "Li4FeSnO6", "space_group": "C2", "property": "relaxed structure and formation energy", "method": {"name": "r²SCAN+U (U = 2.5 eV on Fe)", "program": "dft", "known_error": "On oxides and halides with a U in our tests, it missed measured formation enthalpies by 0.03 eV per atom and volumes by 1% on average. Its competing phases and elements may have used any of our builds. Put on one zero, their energies agreed within 0.13 meV per atom in nine of ten, but about one magnetic run in fifty ended in another state."}, "notes": ["A learned potential took the relaxation's first steps, and DFT finished it. No distortion of lower symmetry was looked for, except any that an order of spins or orbitals brings, so the crystal may be unstable against one.", "The values with spin–orbit coupling rest on a further run, with no atom moved and the spins started along c. All the others leave it out.", "The hull is built from a list of measured and predicted phases of these elements, in the same method. Most of those were relaxed by a learned potential and then loosely by DFT, which in a few left the potential's cell as it was.", "The energies of the metals with a U, and of O₂, F₂ and Cl₂, each have a shift that is fitted to measured formation enthalpies.", "A label such as Li1 counts that element's sites, in the structure's order.", "The formation energy is relative to bcc Li, Fe's fitted energy, grey Sn and O₂'s fitted energy.", "Our list of phases has no other structure of this formula, so none was compared.", "Its gap is called direct or indirect in the zone of the magnetic cell, which is twice as large as the crystal's primitive cell and folds its bands.", "In our tests on oxides, the gap in r²SCAN with a U missed measured ones by 0.5 eV on average, and was about as often too wide as too narrow.", "r²SCAN+U can choose the wrong magnetic order, or give one to a crystal that really has none."], "caution": "Some of these results are doubtful; see the notes after them.", "structure": {"cell": {"a": 5.093, "b": 9.041, "c": 5.077, "beta": 108.25}, "sites": [["Li", "2a", 0, 0, 0], ["Li", "2a", 0, 0.3109, 0], ["Li", "2a", 0, 0.6724, 0], ["Li", "2b", 0, 0.1564, 0.5], ["Fe", "2b", 0, 0.8258, 0.5], ["Sn", "2b", 0, 0.4958, 0.5], ["O", "4c", 0.2304, 0.83, 0.2795], ["O", "4c", 0.2298, 0.6612, 0.7389], ["O", "4c", 0.2472, 0.9759, 0.7393]], "relaxed_in": "r²SCAN+U (U = 2.5 eV on Fe)", "before_relaxation": {"source": "a calculated one from the Open Quantum Materials Database", "space_group": "C2", "cell": {"a": 5.107, "b": 9.009, "c": 5.083, "beta": 108.79}, "sites": [["Li", "2a", 0, 0, 0], ["Li", "2a", 0, 0.3128, 0], ["Li", "2a", 0, 0.67, 0], ["Li", "2b", 0, 0.1582, 0.5], ["Fe", "2b", 0, 0.8273, 0.5], ["Sn", "2b", 0, 0.4976, 0.5], ["O", "4c", 0.2284, 0.8304, 0.2766], ["O", "4c", 0.2336, 0.6642, 0.7418], ["O", "4c", 0.2477, 0.9791, 0.7423]]}}, "values": {"formation_energy_eV_per_atom": -1.972, "energy_above_hull_meV_per_atom": 25, "band_gap_eV": 0.45, "gap_is_direct": false, "least_direct_gap_eV": 0.66, "density_g_per_cm3": 4.46, "volume_Å3_per_atom": 9.25, "magnetic_order": "antiferromagnetic", "kind_of_order_is_decided_in_this_method": true, "net_moment_μB_per_formula_unit": 0.0, "formation_energy_with_spin_orbit_eV_per_atom": -1.97, "band_gap_with_spin_orbit_eV": 0.44, "dimensions_of_bonding": 3, "is_polar": true, "nearest_neighbours_Å": {"Fe–O": 1.86, "Li–O": 2.03, "Sn–O": 2.04}, "neighbours": {"Li1, Li2 and Li4": "6 O at 2.08 to 2.27 Å [LiO₆ octahedron, angles 80 to 99°]", "Li3": "6 O (2 at 2.03, 2 at 2.09 and 2 at 2.35 Å) [LiO₆ octahedron, uneven bonds, angles 81 to 99°]", "Fe": "6 O (2 at 1.86, 2 at 1.99 and 2 at 2.04 Å) [FeO₆ octahedron, angles 86 to 94°]", "Sn": "6 O (2 at 2.04, 2 at 2.05 and 2 at 2.10 Å) [SnO₆ octahedron, angles 80 to 94°]", "O1 and O3": "1 Fe at 1.86 to 1.99 Å, 4 Li at 2.09 to 2.35 Å and 1 Sn at 2.04 to 2.10 Å", "O2": "4 Li at 2.03 to 2.15 Å, 1 Fe at 2.04 Å and 1 Sn at 2.05 Å"}, "shortest_distances_of_other_pairs_Å": {"Li–Li": 2.81, "Li–Fe": 2.89, "Li–Sn": 2.93, "Fe–Sn": 2.97}, "lowest_mixture_of_other_formulas": [{"formula": "Li2FeO3", "space_group": "P-1", "share_of_atoms": 0.5, "formation_energy_eV_per_atom": -1.86, "structure_is_from": "the Materials Project"}, {"formula": "Li2SnO3", "space_group": "C2/c", "share_of_atoms": 0.5, "formation_energy_eV_per_atom": -2.135}], "energy_above_that_mixture_meV_per_atom": 25}, "notes_on_the_results": {"notes": ["Through their 6 O, Li1 to Li3 each share edges with 8 Li, 2 Fe and 2 Sn, and corners with 2 Li (Li–O–Li 169 to 176°), 2 Fe and 2 Sn. Through its 6 O, Li4 shares edges with 6 Li, 3 Fe and 3 Sn, and corners with 6 Li (Li–O–Li 169 to 176°). Through its 6 O, Fe shares edges with 9 Li and 3 Sn, and corners with 6 Li. Through its 6 O, Sn shares edges with 9 Li and 3 Fe, and corners with 6 Li.", "The relaxed crystal is itself among the listed phases, one from OQMD.", "Occupations of the d shells' natural orbitals, out of 1 for each spin, with U = 2.5 eV on Fe: Fe, majority 1.00 × 3, 0.99, 0.72 and minority 0.38, 0.33, 0.14, 0.13, 0.11.", "The electrons with a U may settle in several states, and this is the lowest that a search found in this cell."]}, "run_times": {"relaxation_and_ground_state": ["The learned potential PET-OMat, first guess at the structure, which DFT may not use (12 atoms): 15 s on 4 vCPUs (AMD EPYC).", "r²SCAN+U single point, 20 runs: from 12 s (12 atoms, 5×5×5 k-mesh, light settings) to 38 s (12 atoms, 100 k-points, spin-polarised) on 4 vCPUs (Intel Xeon), summing to 7.1 min.", "r²SCAN+U single point, 8 runs (spin-polarised): from 5 s (24 atoms, 60 k-points, light settings) to 24 s (12 atoms, 384 k-points) on 16 vCPUs, summing to 1.8 min.", "r²SCAN+U search for the lowest filling of the orbitals, 3 runs (spin-polarised, light settings): from 17 s (24 atoms, 12 k-points) to 70 s (12 atoms, 3×3×3 k-mesh) on 4 vCPUs (Intel Xeon), summing to 2.2 min.", "r²SCAN+U relaxation, 2 runs (12 atoms, spin-polarised): 21 s (100 k-points, 7 steps) and 31 s (360 k-points, 9 steps) on 16 vCPUs (Intel Xeon).", "r²SCAN+U single point with band energies, 4 runs (24 atoms, spin-polarised): from 7 s (60 k-points, bands at 14 k-points) to 92 s (192 k-points, bands at 187 k-points) on 16 vCPUs, summing to 2.1 min.", "r²SCAN+U+SOC single point with band energies (24 atoms, 60 k-points, bands at 14 k-points): 42 s on 16 vCPUs (Intel Xeon).", "Together these used 2.1 vCPU-hours."]}}